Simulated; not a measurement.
{"formula": "CaLaO2I", "space_group": "P2_1/m", "property": "relaxed structure and formation energy", "method": {"name": "r²SCAN+rVV10", "program": "dft"}, "notes": ["A learned potential took the relaxation's first steps, and DFT finished it. No distortion of lower symmetry was looked for, except any that an order of spins or orbitals brings, so the crystal may be unstable against one.", "The values with spin–orbit coupling rest on a further run, with no atom moved. All the others leave it out.", "The hull is built from a list of measured and predicted phases of these elements, in the same method. Most of those were relaxed by a learned potential and then loosely by DFT, which in a few left the potential's cell as it was.", "A label such as O1 counts that element's sites, in the structure's order.", "Our list of phases has no other structure of this formula, so none was compared.", "The gap in r²SCAN+rVV10 is typically 20 to 30% too narrow, by our tests."], "structure": {"cell": {"a": 7.103, "b": 4.276, "c": 8.133, "beta": 103.99}, "sites": [["Ca", "2e", 0.1288, 0.25, 0.4067], ["La", "2e", 0.1562, 0.25, 0.9005], ["O", "2e", 0.9826, 0.25, 0.1143], ["O", "2e", 0.992, 0.25, 0.6306], ["I", "2e", 0.5352, 0.25, 0.2704]], "relaxed_in": "r²SCAN+rVV10", "before_relaxation": {"source": "a calculated one from the Alexandria database", "space_group": "P2_1/m", "cell": {"a": 7.227, "b": 4.318, "c": 8.222, "beta": 102.43}, "sites": [["Ca", "2e", 0.1236, 0.25, 0.4014], ["La", "2e", 0.1536, 0.25, 0.8982], ["O", "2e", 0.9808, 0.25, 0.113], ["O", "2e", 0.9962, 0.25, 0.6327], ["I", "2e", 0.5279, 0.25, 0.262]]}}, "values": {"formation_energy_eV_per_atom": -3.106, "energy_above_hull_meV_per_atom": 68, "cohesive_energy_eV_per_atom": 5.82, "band_gap_eV": 4.3, "gap_is_direct": false, "least_direct_gap_eV": 4.43, "density_g_per_cm3": 4.68, "volume_Å3_per_atom": 23.97, "magnetic_order": "none", "formation_energy_with_spin_orbit_eV_per_atom": -3.101, "band_gap_with_spin_orbit_eV": 4.24, "least_direct_gap_with_spin_orbit_eV": 4.26, "dimensions_of_bonding": 3, "is_polar": false, "nearest_neighbours_Å": {"La–O": 2.22, "Ca–O": 2.26, "Ca–I": 3.33}, "neighbours": {"Ca": "4 O (1 at 2.26, 2 at 2.30 and 1 at 2.35 Å), 3 I (1 at 3.33 and 2 at 3.76 Å), 2 Ca at 3.40 Å and 2 La at 3.53 Å [1 more I at 4.09 Å]", "La": "4 O (1 at 2.22, 2 at 2.35 and 1 at 2.36 Å), 3 I (1 at 3.52 and 2 at 3.57 Å) and 2 Ca at 3.53 Å", "O1": "3 La (2 at 2.35 and 1 at 2.36 Å) and 1 Ca at 2.35 Å", "O2": "1 La at 2.22 Å and 3 Ca (1 at 2.26 and 2 at 2.30 Å)", "I": "3 Ca (1 at 3.33 and 2 at 3.76 Å) and 3 La (1 at 3.52 and 2 at 3.57 Å)"}, "shortest_distances_of_other_pairs_Å": {"La–La": 3.72}, "lowest_mixture_of_other_formulas": [{"formula": "LaOI", "space_group": "P4/nmm", "share_of_atoms": 0.6, "formation_energy_eV_per_atom": -3.103, "structure_is_from": "the Materials Project"}, {"formula": "CaO", "space_group": "Fm-3m", "share_of_atoms": 0.4, "formation_energy_eV_per_atom": -3.28, "structure_is_from": "the Materials Project"}], "energy_above_that_mixture_meV_per_atom": 68}, "notes_on_the_results": {"notes": ["Through its 4 O and 3 I, Ca shares a face with 1 La, edges with 6 Ca and 3 La, and corners with 6 La. Through its 4 O and 3 I, La shares a face with 1 Ca, edges with 3 Ca and 6 La, and corners with 6 Ca.", "The formation energy is relative to fcc Ca, double hcp La, O₂ molecules and solid I₂.", "No moments survive from a start with parallel spins.", "The band gap is indirect, from a point near k = (0.33, 0.3, −0.43) to a point near k = (0.06, 0.48, −0.5). The least direct gap lies at a point near k = (0.5, 0.45, −0.5). Here k is in the reciprocal axes of the conventional cell."], "on_the_method": {"known_error": "On compounds with a large volume per atom in our tests, it missed measured formation enthalpies by 0.06 eV per atom and volumes by 1.7% on average. Its competing phases and elements may have used any of our builds. Put on one zero, their energies agreed within 0.13 meV per atom in nine of ten, but about one magnetic run in fifty ended in another state."}}, "run_times": {"relaxation_and_ground_state": ["The learned potential PET-MAD, first guess at the structure, which DFT may not use (10 atoms): 11 s on 4 vCPUs (Intel Xeon).", "r²SCAN+rVV10 single point, 2 runs (10 atoms): 7 s (32 k-points) and 11 s (36 k-points, spin-polarised) on 4 vCPUs.", "r²SCAN+rVV10 single point (10 atoms, 168 k-points): 5 s on 16 vCPUs (AMD EPYC).", "r²SCAN+rVV10 relaxation (10 atoms, 36 k-points, 5 steps): 8 s on 16 vCPUs (Intel Xeon).", "r²SCAN+rVV10 single point with band energies, 3 runs (10 atoms, 36 k-points): from 4 s (bands at 63 k-points) to 9 s (bands at 95 k-points) on 16 vCPUs, summing to 21 s.", "r²SCAN+rVV10+SOC single point with band energies (10 atoms, 32 k-points, bands at 15 k-points): 16 s on 16 vCPUs (Intel Xeon).", "Together these used 15 vCPU-minutes."]}}